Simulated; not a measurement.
{"formula": "Rb2C3O3N3H", "space_group": "Cmcm", "property": "spin–orbit splittings at the band edges", "method": {"name": "r²SCAN with spin–orbit coupling", "program": "dft", "known_error": "In our tests on 11 semiconductors with no atom heavier than tellurium, r²SCAN's split-off energies were typically 5% under the measured ones (in Carrier and Wei, arXiv:cond-mat/0403409), while its gaps are usually too narrow, and its spin splittings have had only one test against measurement (Sakano et al., arXiv:1205.3005)."}, "notes": ["The bands, and so the gap, were made self-consistent with spin–orbit coupling, with no atom moved.", "The crystal has an inversion, which with time reversal keeps every level twofold, so no band's spins are split.", "Coordinates of k are in the reciprocal axes of the conventional cell.", "The remaining notes are on the crystal's structure and ground state.", "The gap in r²SCAN is typically 20 to 30% too narrow, by our tests."], "structure": {"cell": {"a": 13.459, "b": 6.716, "c": 7.272}, "sites": [["Rb", "8e", 0.1768, 0, 0], ["C", "4c", 0, 0.2488, 0.25], ["C", "8g", 0.0901, 0.5421, 0.25], ["O", "4c", 0, 0.0594, 0.25], ["O", "8g", 0.1679, 0.6456, 0.25], ["N", "4c", 0, 0.6402, 0.25], ["N", "8g", 0.0901, 0.3427, 0.25], ["H", "4c", 0, 0.792, 0.25]], "relaxed_in": "r²SCAN", "starting_structure": "a calculated one from the Open Quantum Materials Database"}, "values": {"r²SCAN_gap_without_the_coupling_eV": 5.07, "r²SCAN_gap_with_the_coupling_eV": 5.07, "valence_top_at": "near k = (1, 0.28, 0.03)", "conduction_bottom_at": "zone-boundary point k = (0.5, 0.5, 0)", "valence_spin_splitting_meV": 0, "valence_spin_splitting_coefficient_α_eV_Å": 0, "conduction_spin_splitting_meV": 0, "conduction_spin_splitting_coefficient_α_eV_Å": 0}, "measured": ["Measured: optical gap 4.96 eV (UV absorption cut-off edge)."], "ground_state": {"method": "r²SCAN", "program": "dft", "energy_above_hull_meV_per_atom": 0, "magnetic_order": "none"}, "notes_on_the_results": {"notes": ["Without the coupling, neither edge is a threefold level that lies clear of the other bands, so no split-off energy is given."]}, "run_times": {"this_property": ["r²SCAN+SOC single point with band energies (24 atoms, 36 k-points, with a search for the band edges over many further k-points): 23 s on 16 vCPUs (Intel Xeon)."]}}